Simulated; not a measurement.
{"formula": "Y4Pd12Zn", "space_group": "Im-3m", "property": "plasma frequency and Fermi velocity", "method": {"name": "r²SCAN", "program": "The DFT code and BoltzTraP2 26.3.1", "known_error": "In our tests on 28 metals, its plasma frequencies missed the measured ones by 13% in the median and were mostly too high, most of all in the magnets Fe and FeSn, at 1.7 and 2.6 times the measured."}, "notes": ["BoltzTraP2 interpolated the bands from 3276 irreducible k-points. The sums over the Fermi surface are at 300 K, without spin–orbit coupling. The plasma frequency is Drude's, unscreened. All electrons are taken to have one mean free path λ, which isn't calculated. Correlations that make electrons heavier are left out."], "structure": {"cell": {"a": 8.386}, "sites": [["Y", "8c", 0.25, 0.25, 0.25], ["Pd", "12d", 0.25, 0, 0.5], ["Pd", "12e", 0.2876, 0, 0], ["Zn", "2a", 0, 0, 0]], "relaxed_in": "r²SCAN", "starting_structure": "a calculated one from the Alexandria database"}, "values": {"plasma_frequency_eV": 3.04, "rms_fermi_velocity_1e5_m_per_s": 6.42, "resistivity_times_mean_free_path_1e-16_ohm_m2": 36.3}, "ground_state": {"method": "r²SCAN", "program": "dft", "energy_above_hull_meV_per_atom": 0, "magnetic_order": "none"}, "notes_on_the_results": {"notes": ["On their own k-mesh, these sums have 0.15 states per eV and atom at the Fermi level."]}, "run_times": {"this_property": ["r²SCAN single point with band energies (17 atoms, 6×6×6 k-mesh, bands at 20 k-points): 18 s on 4 vCPUs (AMD EPYC).", "r²SCAN single point with band energies, 18 runs (17 atoms, 6×6×6 k-mesh): from 11 s (bands at 35 k-points) to 95 s (bands at 546 k-points) on 16 vCPUs, summing to 12 min.", "BoltzTraP2, band interpolation and Boltzmann transport, 6 runs (17 atoms, 4 bands): from 5 s (20 irreducible k-points) to 24 s (1,240 irreducible k-points) on 4 vCPUs (Intel Xeon), summing to 55 s.", "BoltzTraP2, band interpolation and Boltzmann transport (17 atoms, 4 bands, 3,276 irreducible k-points): 2.2 min on 32 vCPUs (Intel Xeon).", "Together these used 4.6 vCPU-hours."]}}